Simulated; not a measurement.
{"material": "amorphous In₇₂Zn₁₆Sn₁₂ oxide", "family": "amorphous oxide semiconductors", "design": {"base": "In", "second": "Zn", "second_percent": 16, "third": "Sn", "third_percent": 12, "fourth": null, "fourth_percent": 0}, "nominal_atomic_percent": {"In": 29.03, "O": 59.68, "Sn": 4.84, "Zn": 6.45}, "method": "The learned potential PET-MAD-S 1.6 cooled 6 melts of about 102 atoms (starting temperature 3200 to 3400 K) at 71 to 220 K/ps, with its pressure corrected to DFT's, to 45% of their starting temperature, and then to 300 K in a few ps. r²SCAN+rVV10 then relaxed each glass's atoms and volume at 0 K. Springs kept the hot anions from pairing. So fast a quench leaves more disorder than a real glass has, and the composition may really crystallise or unmix. VASP then calculated the cells in r²SCAN+rVV10 at one k-point, without spin. A cell counts as relaxed if no force is over 0.15 eV/Å. A learned potential proposes how the ions follow a strain or a field, and directions in which it slides are pinned. That can leave one cell's modulus a fifth too high. The moduli are Voigt's averages, an upper bound. Neighbours are counted within 1.32 times the cation's usual distance to its three nearest anions, and their means are over the cations. The mean bond length averages each kind of bond's median. The formation energy is from the elements' crystals and molecules, whose runs had their own cutoff and k-meshes, with no correction. The electrons' responses are plain r²SCAN's. ε∞ is from our DFT code, by perturbation theory on a 3×3×3 mesh, with the cells as VASP had relaxed them. The ions' part of κ is VASP's, with Born charges from a finite field at one k-point. The spectrum is VASP's, of independent electrons on a 3×3×3 mesh, with the empty bands raised by HSE06's shift. Tauc's line is fitted where α is 30,000 to 200,000 per cm, and no gap is given where it ends well below the cells' lowest transitions. The index is at 633 nm, from our DFT code's ε∞, with that spectrum's dispersion.", "check_against_measurements": {"summary": "Against measurements on dense films and bulk glasses of oxides and oxynitrides, this method's mean error, and its root-mean-square error in a change, were: density 1% low and 5% (45 cases); Young's modulus 18% low and 21% (29 cases); index 1% high and 3% (34 cases); dielectric constant κ 3% low and 37% (76 cases); Tauc gap 13% low and 23% (31 cases, and 1 with no value). Over amorphous materials of all sorts, they were 1% high and 2% for 50 bond lengths, and 1% high and 13% for 53 coordination numbers. No formation energy or thermal conductivity was compared. Those cases had ε∞ from VASP's finite field at one k-point, so the index and κ with our DFT code's ε∞ haven't been compared with measurements.", "properties": {"density": {"bar": "met", "least_change_taken_as_resolved": "12%"}, "Young's modulus": {"bar": "missed, with an error in a change of 21% (23% among films), against a bar of 11% and 64% for predicting no change", "least_change_taken_as_resolved": "26%"}, "refractive index": {"bar": "missed, with an error in a change of 4.1% among films, against a bar of 3.5% and 19% for predicting no change", "least_change_taken_as_resolved": "7%"}, "dielectric constant κ": {"bar": "missed, with an error in a change of 37% (45% among films), against a bar of 15% and 90% for predicting no change", "least_change_taken_as_resolved": "57%"}, "mean bond length": {"bar": "missed, with an error in a change of 2.7% among films, against a bar of 2% and 22% for predicting no change", "least_change_taken_as_resolved": "4%"}, "mean coordination number": {"bar": "missed, with an error in a change of 13% (15% among films), against a bar of 10% and 69% for predicting no change", "least_change_taken_as_resolved": "17%"}}}, "density_g_per_cm3": {"mean": 6.765, "standard_error": 0.046, "cells": 6}, "youngs_modulus_gpa": {"mean": 112.456, "standard_error": 4.537, "cells": 6}, "refractive_index": {"mean": 2.209, "standard_error": 0.011, "cells": 4}, "static_dielectric_constant": {"mean": 16.91, "standard_error": 0.692, "cells": 4}, "mean_coordination": {"mean": 5.474, "standard_error": 0.039, "cells": 6}, "mean_bond_length_angstrom": {"mean": 2.129, "standard_error": 0.003, "cells": 6}, "formation_energy_ev_per_atom": {"mean": -1.757, "standard_error": 0.004, "cells": 6}, "reuss_lower_bound_on_youngs_modulus_gpa": 104.37, "neighbours": {"In": {"O": {"number": 5.646, "median_distance_angstrom": 2.163}}, "O": {"In": {"number": 2.746, "median_distance_angstrom": 2.163}, "Sn": {"number": 0.473, "median_distance_angstrom": 2.061}, "Zn": {"number": 0.475, "median_distance_angstrom": 2.003}}, "Sn": {"O": {"number": 5.767, "median_distance_angstrom": 2.061}}, "Zn": {"O": {"number": 4.462, "median_distance_angstrom": 2.003}}}, "notes_on_the_results": {"remarks": ["3 of the 6 melts showed Bragg peaks at first, and ended amorphous only when cooled again, faster.", "HSE06's highest filled and lowest empty levels at Γ, which may be a defect's, lie 2.11, 1.72, 1.85, 1.95 eV apart in the cells. It puts the six levels on each side of the gap 1.11 eV further apart, on average, than r²SCAN does.", "No Tauc gap is given, since the fitted line ends below the cells' lowest transitions.", "The cells' own indices are 2.182, 2.223, 2.202, 2.229, and those cells' mean density is 6.726 g/cm³.", "These cells' mean spectrum absorbs at the index's wavelength (α is about 2,000 cm⁻¹), so that figure is the real part."]}, "run_times": ["r²SCAN response to a field in our DFT code, 4 runs (97 to 104 atoms): 33 to 34 s each on one H100."]}